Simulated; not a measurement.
{"material": "amorphous Al₂O₃", "defect": "Pd in place of Al", "method": "These results are calculated by density functional theory, in the hybrid HSE06 unless a key names another functional. The film is modelled by 6 periodic cells, with no surface, which were chosen from 8 for a low energy and a wide gap. First the learned potential PET-MAD-S 1.6 quenched them from the melt at about 60 K/ps, with springs to keep hot anions from pairing. r²SCAN then aged each by keeping whichever of over 100 local disturbances lowered it, and r²SCAN+rVV10 relaxed it to zero stress. Plain r²SCAN then relaxed its atoms once more. Each site is a random Al atom of a cell. The film only relaxes about the defect, and isn't melted or annealed with it, so an impurity that was there during growth may be bonded otherwise. Our plane-wave PAW DFT code relaxed each charge at fixed volume and spin, first in r²SCAN (500 eV) from distorted starts and from the neighbouring charges' structures, and then in HSE06 (450 eV) from the best of those, at the k-point (¼, ¼, ¼), with Γ too for the band edges. Spin–orbit coupling and zero-point motion are left out. Charged cells have Kumagai and Oba's correction, and vertical levels that of Gake et al., both in our own code, with the film's dielectric constants from perturbation theory in r²SCAN, at Γ in one to three of its cells.", "known_error": "In our tests, mostly on vacancies, H and main-group guests in oxides and nitrides, a site's thermodynamic level in HSE06 moved by 0.05 eV in VASP at the same structures (root mean square), by 0.2 in a cell four times as large, and by 0.2 with 60% more starts, which moved a mean of six sites by 0.1. Most hardly moved, and a few by 1 eV or more. Those starts moved HSE06's vertical levels by 0.4 eV, and formation energies in both HSE06 and r²SCAN by 0.2, apart from two sites in Si₃N₄. Where we compared them, HSE06's gaps of such cells lay from about 1.5 eV under measured ones (SiO₂ and AlN) to about 1 over (Nb₂O₅), so whether a level near an edge is in a real film's gap isn't settled.", "check_against_measurements": "In HSE06, eleven vertical levels in amorphous oxides were 0.9 eV from measured absorption, photoemission and detrapping energies (root mean square), which misses our bar of 0.6, though an absorption also has the attraction that these leave out. The error in a change was 1.2 eV, against 2.1 for predicting none. HSE06's thermodynamic levels in two silicate glasses failed against redox potentials in melts: under 80% of pairs were in order, and changes were worse than predicting none. A melt compensates each charge and these cells don't, and the errors follow the defect's charge, by about 1 eV for each unit.", "definitions": "A level is the Fermi level at which two relaxed charges are equal in energy, whatever barrier lies between them. A vertical level keeps the atoms of its first charge, and has no attraction between electron and hole. Each method's edges are its own highest filled and lowest empty levels of the same cell with nothing added. They can be tail states, and they and the film's own traps can lie on the miscoordinated atoms that a fast quench leaves. U is the level at which a charge gains an electron less that at which it loses one. It is given only at sites where every carrier is on or beside the defect, and the spin on the Pd changes in both steps with no bond between anions made or broken, so its mean needn't be the difference of the mean levels. A carrier counts as spread if under about half of it lies in a sphere of 15 atoms' volume. So small a cell can't hold a shallow, hydrogen-like state. A state with no unpaired electron is spin-restricted. Each method has its own state of each charge, which is the lowest that it found, except that one with a spread carrier has to be 0.7 eV lower to count, and one with a carrier trapped elsewhere 0.5 eV. Charges that weren't tried can be lower, as the film itself can trap further carriers. A bond is any contact within 0.45 Å of the covalent radii's sum that no third atom bridges at over 80°. Formation energies have the Fermi level at the method's own valence edge, and exchange atoms with fcc Pd and fcc Al. They leave out what the glass itself gained, where undoing the defect shows a gain. If the Pd held all the change, its formal valence would be the charge plus 3. An atom's spin or share is that in its Voronoi cell.", "charges_tried": ["+1", "0", "−1", "−2", "−3"], "site": "3 of 6", "place_angstrom": [8.07, 2.17, 9.55], "bonds_of_the_Al_that_was_there_in_r2scan": "O at 1.75, O at 1.75, O at 1.77, O at 1.78 Å", "the_host_cells_atoms_by_number_of_bonds_in_r2scan": {"Al": {"4": 24, "5": 19, "6": 1}, "O": {"2": 4, "3": 59, "4": 3}}, "structure_before_relaxing_made_from_the_r2scan_host": {"lattice_angstrom": [[10.36, -0.039, 0.271], [-0.034, 10.699, -0.003], [0.277, 0.0, 10.578]], "positions_angstrom": {"Al1": [6.64, 3.49, 2.89], "Al2": [4.87, 0.6, 7.61], "Al3": [2.27, 4.06, 1.76], "Al4": [3.29, 3.56, 9.6], "Al5": [0.26, 8.84, 6.88], "Al6": [3.86, 2.22, 3.16], "Al7": [3.17, 7.87, 3.93], "Al8": [5.97, -0.2, 2.23], "Al9": [10.06, 8.43, 10.14], "Al10": [4.71, -0.04, 4.65], "Al11": [8.14, 10.13, 8.16], "Al12": [0.46, 6.26, 5.13], "Al13": [3.46, 5.35, 4.43], "Al14": [5.37, 5.02, 0.51], "Al15": [1.55, 4.8, 7.58], "Al16": [7.13, 4.72, 5.48], "Al17": [10.1, 0.79, 10.67], "Al18": [1.89, 7.46, 0.78], "Al19": [8.29, 7.27, 4.02], "Al20": [7.85, 9.95, 4.78], "Al21": [5.95, 6.98, 3.01], "Al22": [2.87, 0.37, 9.79], "Al23": [0.23, 5.87, 2.11], "Al24": [1.54, 1.74, 7.71], "Al25": [4.91, 2.13, 0.48], "Al26": [2.73, 7.64, 8.69], "Al27": [7.89, 6.03, 0.9], "Al28": [6.01, 8.45, 6.64], "Al29": [8.56, 1.35, 2.71], "Al30": [9.77, 3.57, 4.16], "Al31": [2.48, 9.98, 6.29], "Al32": [5.62, 10.11, 9.77], "Al33": [0.95, 1.42, 2.79], "Al34": [4.57, 7.96, 0.97], "Al35": [2.71, 10.08, 2.18], "Al36": [9.54, 3.67, 7.27], "Al37": [4.51, 5.61, 7.4], "Al38": [10.14, 9.27, 2.44], "Al39": [4.81, 3.06, 5.75], "Al40": [7.15, 7.49, 9.43], "Al41": [9.93, 0.85, 5.75], "Al42": [10.46, 4.06, 10.46], "Al43": [6.22, 3.58, 8.28], "O44": [9.73, 6.1, 3.99], "O45": [8.01, 3.18, 8.09], "O46": [0.76, 10.31, 5.93], "O47": [9.71, 9.16, 8.56], "O48": [5.12, 10.07, 6.33], "O49": [7.03, 6.0, 4.34], "O50": [5.39, 2.39, 2.24], "O51": [5.5, 8.72, 2.36], "O52": [8.98, 8.91, 3.73], "O53": [2.1, 6.56, 4.51], "O54": [1.24, 0.91, 9.28], "O55": [1.8, 3.81, 10.6], "O56": [6.08, 3.57, 4.6], "O57": [1.96, 5.85, 1.54], "O58": [8.75, 4.0, 5.64], "O59": [3.99, 3.88, 0.65], "O60": [2.33, 10.07, 0.54], "O61": [8.89, 0.64, 4.27], "O62": [9.52, 5.29, 1.0], "O63": [4.83, 7.33, 7.3], "O64": [8.72, 0.54, 9.47], "O65": [9.81, 9.76, 0.74], "O66": [3.24, 9.4, 4.8], "O67": [7.5, 0.5, 1.72], "O68": [6.82, 5.84, 10.0], "O69": [4.52, 6.76, 4.11], "O70": [0.61, 4.18, 2.72], "O71": [6.48, 0.24, 8.48], "O72": [6.27, 4.9, 6.99], "O73": [6.35, -0.06, 4.04], "O74": [3.4, 4.04, 3.31], "O75": [10.36, 2.04, 7.15], "O76": [5.26, 6.37, 12.15], "O77": [8.5, 10.51, 6.46], "O78": [2.94, 0.8, 7.09], "O79": [3.82, 1.87, 9.85], "O80": [7.62, 7.09, 2.31], "O81": [2.41, 2.12, 2.14], "O82": [4.13, 1.72, 4.85], "O83": [1.13, 10.33, 2.92], "O84": [2.72, 6.01, 7.96], "O85": [10.08, 7.45, 6.29], "O86": [6.79, 4.61, 1.56], "O87": [3.88, 4.59, 5.97], "O88": [6.04, 8.53, 10.32], "O89": [5.19, 0.34, 0.63], "O90": [4.09, 0.24, 2.92], "O91": [7.08, 8.35, 5.21], "O92": [0.41, 2.14, 4.32], "O93": [2.04, 8.68, 7.39], "O94": [2.98, 8.29, 2.2], "O95": [10.09, 1.34, 1.84], "O96": [8.33, 3.04, 3.17], "O97": [6.45, 2.78, 9.97], "O98": [4.09, 10.17, 8.88], "O99": [7.21, 8.49, 7.98], "O100": [10.36, 4.52, 8.72], "O101": [8.67, 7.4, 10.3], "O102": [3.35, 7.56, -0.3], "O103": [0.7, 4.76, 6.04], "O104": [5.34, 2.32, 7.24], "O105": [2.33, 3.29, 8.04], "O106": [1.25, 7.65, 9.76], "O107": [4.68, 4.48, 8.83], "O108": [9.48, 2.62, 10.47], "O109": [10.73, 7.66, 2.03], "Pd110": [8.07, 2.17, 9.55]}}, "gap_in_hse06_ev": 5.53, "gap_in_r2scan_ev": 4.41, "levels": [{"charges": "+1/0", "above_valence_edge_in_hse06_ev": 1.66, "below_conduction_edge_in_hse06_ev": 3.86, "above_valence_edge_in_r2scan_ev": 0.98}, {"charges": "0/−1", "above_valence_edge_in_hse06_ev": 2.38, "below_conduction_edge_in_hse06_ev": 3.15, "above_valence_edge_in_r2scan_ev": 1.79}, {"charges": "−1/−2", "above_valence_edge_in_hse06_ev": 3.91, "below_conduction_edge_in_hse06_ev": 1.61, "above_valence_edge_in_r2scan_ev": 3.18}, {"charges": "−2/−3", "above_valence_edge_in_hse06_ev": 4.07, "below_conduction_edge_in_hse06_ev": 1.46, "above_valence_edge_in_r2scan_ev": 3.09}], "vertical_levels": [{"from_charge": "+1", "to_charge": "0", "above_valence_edge_in_hse06_ev": 3.25, "below_conduction_edge_in_hse06_ev": 2.27}, {"from_charge": "0", "to_charge": "+1", "above_valence_edge_in_hse06_ev": 0.05, "below_conduction_edge_in_hse06_ev": 5.48}, {"from_charge": "0", "to_charge": "−1", "above_valence_edge_in_hse06_ev": 4.11, "below_conduction_edge_in_hse06_ev": 1.42}, {"from_charge": "−1", "to_charge": "0", "above_valence_edge_in_hse06_ev": 0.72, "below_conduction_edge_in_hse06_ev": 4.81}, {"from_charge": "−1", "to_charge": "−2", "above_valence_edge_in_hse06_ev": 5.6, "below_conduction_edge_in_hse06_ev": -0.08, "notes_on_hse06": ["Here it lies within the conduction band."]}, {"from_charge": "−2", "to_charge": "−1", "above_valence_edge_in_hse06_ev": 2.31, "below_conduction_edge_in_hse06_ev": 3.21}, {"from_charge": "−2", "to_charge": "−3", "above_valence_edge_in_hse06_ev": 6.92, "below_conduction_edge_in_hse06_ev": -1.4, "notes_on_hse06": ["Here it lies within the conduction band."]}, {"from_charge": "−3", "to_charge": "−2", "above_valence_edge_in_hse06_ev": 2.69, "below_conduction_edge_in_hse06_ev": 2.84}], "u_by_charge_in_hse06_ev": {"0": 0.72, "−1": 1.54, "−2": 0.16}, "states_in_hse06": [{"charge": "+1", "unpaired_electrons": 0, "carriers": "on or beside the defect", "lowest_of_the_charges_tried_at_fermi_levels": "below 1.66 eV", "formation_energy_in_r2scan_ev": 6.81, "correction_included_in_hse06_ev": 0.42, "bonds_of_the_added_Pd": "O at 1.92, O at 1.95, O at 2.01, O at 2.03, O at 2.05, O at 2.09 Å", "other_minima": [{"uncorrected_energy_over_this_in_hse06_ev": 0.3, "unpaired_electrons": 0}, {"uncorrected_energy_over_this_in_hse06_ev": 0.6, "unpaired_electrons": 2, "carriers": "some trapped elsewhere in the film"}], "unpaired_electrons_tried_in_either_method": [0, 2, 4], "starts": {"HSE06": 3, "r²SCAN": 23}, "largest_force_ev_per_angstrom": 0.017, "relaxed_positions_of_atoms_that_moved_over_0.15_angstrom": {"Al1": [6.62, 3.37, 3.13], "Al2": [5.0, 0.5, 7.62], "Al4": [3.09, 3.7, 9.56], "Al7": [3.31, 7.83, 3.85], "Al8": [5.84, 0.38, 2.03], "Al9": [10.07, 8.64, 10.14], "Al15": [1.39, 4.74, 7.35], "Al16": [7.2, 4.6, 5.66], "Al21": [6.01, 6.25, 2.98], "Al25": [4.67, 2.5, 0.52], "Al26": [2.53, 7.55, 8.67], "Al27": [7.98, 6.39, 0.85], "Al29": [8.71, 1.62, 2.74], "Al30": [10.09, 3.69, 4.6], "Al32": [5.69, 10.09, 9.9], "Al34": [4.55, 8.03, 0.67], "Al36": [9.22, 3.23, 7.64], "Al39": [4.78, 3.0, 5.89], "Al40": [7.21, 7.43, 9.26], "Al42": [10.34, 4.17, 10.38], "Al43": [6.08, 3.58, 8.45], "O45": [7.71, 2.76, 8.44], "O46": [0.76, 10.2, 5.82], "O47": [9.78, 9.34, 8.53], "O49": [7.11, 5.87, 4.49], "O51": [5.22, 9.63, 1.15], "O55": [1.65, 3.95, 10.57], "O56": [6.12, 3.43, 4.82], "O58": [8.78, 3.84, 5.99], "O59": [3.82, 4.1, 0.75], "O63": [4.88, 7.27, 7.11], "O64": [8.71, 0.41, 9.69], "O67": [7.49, 1.13, 1.58], "O68": [7.04, 5.87, 10.16], "O69": [4.57, 6.6, 4.0], "O71": [6.56, -0.02, 8.42], "O72": [6.31, 4.81, 7.16], "O73": [6.35, -0.08, 3.75], "O75": [10.29, 1.87, 7.19], "O76": [5.32, 6.59, 12.02], "O79": [3.64, 2.06, 9.98], "O84": [2.55, 5.98, 7.84], "O85": [10.19, 7.31, 6.51], "O86": [6.34, 4.71, 2.1], "O88": [5.86, 8.33, 9.81], "O89": [5.64, 1.03, 0.1], "O95": [10.17, 1.51, 1.8], "O96": [8.36, 3.19, 3.37], "O97": [6.27, 3.44, 10.32], "O98": [4.16, 10.36, 8.98], "O99": [7.43, 8.33, 7.77], "O100": [10.21, 4.47, 8.56], "O101": [8.62, 7.71, 10.31], "O102": [3.2, 7.52, -0.39], "O103": [0.86, 4.7, 5.64], "O104": [5.24, 2.27, 7.42], "O107": [4.53, 4.56, 8.84], "O108": [9.52, 2.6, 10.31], "Pd110": [7.7, 1.92, 10.27]}}, {"charge": "0", "unpaired_electrons": 1, "carriers": "on or beside the defect", "lowest_of_the_charges_tried_at_fermi_levels": "above 1.66 eV and below 2.38 eV", "formation_energy_in_r2scan_ev": 7.79, "bonds_of_the_added_Pd": "O at 1.91, O at 2.04, O at 2.06, O at 2.10, O at 2.23 Å", "atoms_with_most_spin": [{"atom": "Pd110", "spin": 0.61}, {"atom": "O108", "spin": 0.21, "from_the_added_atom_angstrom": 2.1, "bonds": "Al at 1.72, Al at 1.84, Pd at 2.10 Å"}], "other_minima": [{"uncorrected_energy_over_this_in_hse06_ev": 0.07, "unpaired_electrons": 1}], "unpaired_electrons_tried_in_either_method": [1, 3], "starts": {"HSE06": 2, "r²SCAN": 19}, "largest_force_ev_per_angstrom": 0.037, "relaxed_positions_of_atoms_that_moved_over_0.15_angstrom": {"Al1": [6.66, 3.33, 3.09], "Al4": [3.15, 3.67, 9.57], "Al6": [3.75, 2.28, 3.3], "Al7": [3.31, 7.81, 3.86], "Al8": [5.81, 0.22, 2.16], "Al15": [1.45, 4.73, 7.34], "Al16": [7.23, 4.63, 5.64], "Al21": [6.0, 6.21, 2.97], "Al25": [4.64, 2.35, 0.6], "Al26": [2.59, 7.55, 8.68], "Al27": [7.93, 6.28, 0.87], "Al29": [8.67, 1.49, 2.71], "Al30": [10.04, 3.58, 4.5], "Al35": [2.98, 9.94, 2.17], "Al36": [9.29, 3.27, 7.59], "Al43": [6.12, 3.59, 8.45], "O45": [7.78, 2.88, 8.36], "O46": [0.75, 10.15, 5.83], "O49": [7.12, 5.89, 4.48], "O51": [4.94, 9.29, 1.99], "O55": [1.7, 3.93, 10.54], "O56": [6.17, 3.48, 4.79], "O58": [8.82, 3.86, 5.92], "O59": [3.82, 4.01, 0.75], "O60": [2.5, 10.1, 0.56], "O64": [8.79, 0.4, 9.59], "O66": [3.38, 9.34, 4.77], "O67": [7.43, 0.95, 1.6], "O68": [6.93, 5.88, 10.15], "O69": [4.57, 6.58, 4.03], "O72": [6.3, 4.83, 7.13], "O75": [10.34, 1.87, 7.18], "O79": [3.7, 2.01, 9.89], "O80": [7.46, 7.09, 2.36], "O83": [1.25, 10.26, 2.86], "O84": [2.6, 5.97, 7.86], "O85": [10.16, 7.27, 6.49], "O86": [6.46, 4.7, 2.04], "O89": [5.21, 0.65, 0.49], "O90": [3.95, 0.46, 3.04], "O92": [0.53, 2.01, 4.35], "O94": [2.84, 8.14, 2.2], "O96": [8.39, 3.09, 3.34], "O97": [6.23, 3.27, 10.31], "O100": [10.27, 4.47, 8.55], "O101": [8.63, 7.61, 10.34], "O103": [0.91, 4.67, 5.64], "O104": [5.25, 2.33, 7.42], "O108": [9.66, 2.56, 10.36], "O109": [10.6, 7.62, 1.94], "Pd110": [7.69, 1.86, 10.14]}}, {"charge": "−1", "unpaired_electrons": 0, "carriers": "on or beside the defect", "lowest_of_the_charges_tried_at_fermi_levels": "above 2.38 eV and below 3.91 eV", "formation_energy_in_r2scan_ev": 9.58, "correction_included_in_hse06_ev": -0.1, "bonds_of_the_added_Pd": "O at 1.95, O at 2.03, O at 2.08, O at 2.18 Å", "other_minima": [{"uncorrected_energy_over_this_in_hse06_ev": 0.33, "unpaired_electrons": 2}], "unpaired_electrons_tried_in_either_method": [0, 2], "starts": {"HSE06": 6, "r²SCAN": 22}, "largest_force_ev_per_angstrom": 0.01, "relaxed_positions_of_atoms_that_moved_over_0.15_angstrom": {"Al1": [6.6, 3.31, 3.13], "Al4": [3.2, 3.7, 9.6], "Al6": [3.7, 2.29, 3.34], "Al7": [3.31, 7.77, 3.86], "Al8": [5.74, 0.17, 2.19], "Al13": [3.05, 5.26, 4.71], "Al15": [1.55, 4.76, 7.39], "Al16": [7.33, 4.64, 5.68], "Al17": [10.25, 0.85, 10.53], "Al21": [5.92, 6.19, 3.05], "Al24": [1.67, 1.65, 7.7], "Al25": [4.64, 2.34, 0.64], "Al27": [7.94, 6.3, 0.89], "Al30": [9.8, 3.47, 4.27], "Al35": [2.91, 9.94, 2.22], "Al36": [9.5, 3.02, 8.19], "Al39": [4.91, 3.09, 5.92], "Al42": [10.51, 4.21, 10.36], "Al43": [6.17, 3.57, 8.49], "O44": [9.68, 6.26, 3.99], "O45": [7.81, 2.87, 8.43], "O46": [0.75, 10.13, 5.81], "O49": [7.08, 5.91, 4.52], "O50": [5.28, 2.34, 2.41], "O51": [4.95, 9.24, 2.1], "O53": [2.04, 6.79, 4.5], "O54": [1.39, 0.74, 9.21], "O55": [1.78, 4.03, 10.59], "O56": [6.26, 3.44, 4.85], "O58": [8.96, 4.0, 5.73], "O59": [3.84, 4.01, 0.81], "O64": [8.8, 0.41, 9.56], "O66": [3.38, 9.33, 4.76], "O67": [7.34, 0.82, 1.57], "O68": [6.94, 5.9, 10.2], "O69": [4.47, 6.5, 4.09], "O72": [6.36, 4.81, 7.16], "O74": [3.23, 4.04, 3.48], "O75": [10.43, 1.84, 7.2], "O78": [2.97, 0.69, 6.95], "O79": [3.69, 2.03, 9.93], "O80": [7.42, 7.06, 2.39], "O82": [4.22, 1.79, 4.98], "O85": [10.11, 7.24, 6.5], "O86": [6.4, 4.69, 2.11], "O87": [3.99, 4.59, 6.07], "O89": [5.07, 0.6, 0.56], "O90": [3.89, 0.46, 3.08], "O94": [2.81, 8.16, 2.21], "O95": [10.09, 1.47, 1.71], "O97": [6.21, 3.27, 10.37], "O100": [10.36, 4.62, 8.55], "O101": [8.65, 7.62, 10.36], "O103": [1.33, 4.82, 5.66], "O104": [5.27, 2.31, 7.45], "O108": [10.02, 2.6, 9.9], "O109": [10.57, 7.63, 1.9], "Pd110": [7.62, 1.83, 10.22]}}, {"charge": "−2", "unpaired_electrons": 1, "carriers": "on or beside the defect", "lowest_of_the_charges_tried_at_fermi_levels": "above 3.91 eV and below 4.07 eV", "formation_energy_in_r2scan_ev": 12.76, "correction_included_in_hse06_ev": 0.21, "bonds_of_the_added_Pd": "O at 2.07, O at 2.12, O at 2.35, O at 2.50, O at 2.50 Å", "atoms_with_most_spin": [{"atom": "Pd110", "spin": 0.77}], "unpaired_electrons_tried_in_either_method": [1, 3], "starts": {"HSE06": 2, "r²SCAN": 21}, "largest_force_ev_per_angstrom": 0.034, "relaxed_positions_of_atoms_that_moved_over_0.15_angstrom": {"Al1": [6.62, 3.34, 3.13], "Al5": [0.32, 8.67, 6.82], "Al6": [3.71, 2.29, 3.32], "Al7": [3.27, 7.75, 3.85], "Al8": [5.76, 0.1, 2.25], "Al13": [3.03, 5.24, 4.71], "Al15": [1.57, 4.74, 7.4], "Al16": [7.34, 4.68, 5.69], "Al17": [10.23, 0.82, 10.53], "Al19": [8.14, 7.32, 4.03], "Al21": [5.9, 6.21, 3.04], "Al22": [3.0, 0.43, 9.92], "Al24": [1.68, 1.64, 7.71], "Al25": [4.73, 2.35, 0.62], "Al27": [7.94, 6.31, 0.9], "Al32": [5.7, 10.27, 9.84], "Al35": [2.92, 9.93, 2.25], "Al36": [9.5, 2.99, 8.23], "Al39": [4.93, 3.11, 5.92], "Al42": [10.52, 4.2, 10.36], "Al43": [6.22, 3.6, 8.47], "O44": [9.67, 6.28, 3.93], "O45": [7.83, 3.05, 8.17], "O46": [0.76, 10.11, 5.8], "O49": [7.05, 5.93, 4.51], "O50": [5.31, 2.35, 2.42], "O51": [4.91, 9.2, 2.15], "O53": [2.0, 6.75, 4.48], "O54": [1.42, 0.76, 9.24], "O55": [1.79, 3.98, 10.58], "O56": [6.3, 3.45, 4.86], "O58": [9.01, 4.15, 5.61], "O59": [3.84, 4.01, 0.82], "O60": [2.5, 10.07, 0.61], "O64": [8.87, 0.33, 9.51], "O65": [9.96, 9.83, 0.75], "O68": [6.93, 5.94, 10.21], "O69": [4.45, 6.49, 4.09], "O74": [3.23, 4.04, 3.47], "O75": [10.45, 1.84, 7.2], "O78": [2.96, 0.68, 6.96], "O79": [3.74, 2.03, 9.94], "O80": [7.39, 7.09, 2.38], "O82": [4.22, 1.81, 4.99], "O85": [10.09, 7.19, 6.46], "O86": [6.41, 4.71, 2.11], "O89": [5.09, 0.59, 0.62], "O90": [3.89, 0.46, 3.09], "O94": [2.78, 8.14, 2.21], "O97": [6.22, 3.36, 10.33], "O98": [4.17, 10.33, 8.93], "O100": [10.39, 4.59, 8.57], "O101": [8.66, 7.63, 10.37], "O103": [1.36, 4.78, 5.66], "O104": [5.27, 2.33, 7.45], "O107": [4.64, 4.61, 8.92], "O108": [9.98, 2.59, 9.93], "O109": [10.57, 7.63, 1.88], "Pd110": [7.65, 1.79, 10.32]}}, {"charge": "−3", "unpaired_electrons": 0, "carriers": "on or beside the defect", "lowest_of_the_charges_tried_at_fermi_levels": "above 4.07 eV", "formation_energy_in_r2scan_ev": 15.85, "correction_included_in_hse06_ev": 0.85, "bonds_of_the_added_Pd": "O at 2.18, O at 2.23, O at 2.42, Al at 2.45, Al at 2.65, Al at 2.98 Å", "other_minima": [{"uncorrected_energy_over_this_in_hse06_ev": 0.11, "unpaired_electrons": 0}], "unpaired_electrons_tried_in_either_method": [0, 2], "starts": {"HSE06": 3, "r²SCAN": 16}, "largest_force_ev_per_angstrom": 0.02, "relaxed_positions_of_atoms_that_moved_over_0.15_angstrom": {"Al1": [6.69, 3.3, 3.06], "Al5": [0.28, 8.59, 6.84], "Al6": [3.73, 2.29, 3.31], "Al7": [3.15, 7.69, 3.89], "Al8": [5.78, 0.06, 2.26], "Al12": [0.2, 5.98, 5.08], "Al13": [2.94, 5.18, 4.75], "Al16": [7.4, 4.68, 5.69], "Al17": [10.18, 0.87, 10.55], "Al19": [8.11, 7.33, 3.99], "Al21": [5.86, 6.17, 3.05], "Al22": [2.97, 0.44, 9.91], "Al25": [4.83, 2.33, 0.58], "Al27": [7.91, 6.26, 0.93], "Al30": [9.87, 3.43, 4.23], "Al31": [2.42, 9.85, 6.2], "Al33": [1.03, 1.3, 2.71], "Al35": [2.94, 9.88, 2.24], "Al36": [9.16, 2.21, 8.43], "Al39": [4.98, 3.1, 5.88], "Al41": [9.98, 0.7, 5.7], "Al42": [10.53, 4.27, 10.34], "O44": [9.65, 6.38, 3.86], "O45": [7.84, 3.06, 7.87], "O46": [0.7, 10.03, 5.79], "O49": [7.03, 5.93, 4.5], "O50": [5.33, 2.32, 2.42], "O51": [4.87, 9.2, 2.1], "O52": [8.86, 8.94, 3.58], "O53": [1.89, 6.65, 4.47], "O54": [1.39, 0.83, 9.26], "O56": [6.38, 3.43, 4.83], "O58": [9.16, 4.43, 5.49], "O59": [3.88, 3.96, 0.81], "O60": [2.49, 10.09, 0.61], "O64": [8.98, 0.59, 9.16], "O67": [7.48, 0.29, 1.84], "O68": [6.94, 5.92, 10.19], "O69": [4.4, 6.5, 4.09], "O74": [3.24, 4.03, 3.46], "O75": [10.41, 1.76, 7.19], "O78": [2.91, 0.67, 6.95], "O79": [3.8, 2.0, 9.93], "O80": [7.31, 7.1, 2.36], "O82": [4.23, 1.81, 4.98], "O85": [10.03, 7.13, 6.45], "O86": [6.44, 4.7, 2.07], "O87": [4.01, 4.56, 6.03], "O89": [5.18, 0.58, 0.61], "O90": [3.87, 0.44, 3.11], "O92": [0.51, 1.99, 4.29], "O94": [2.76, 8.11, 2.22], "O96": [8.41, 2.96, 3.26], "O97": [6.28, 3.34, 10.23], "O98": [4.15, 10.31, 8.92], "O100": [10.52, 4.98, 8.78], "O101": [8.67, 7.59, 10.39], "O103": [1.36, 4.72, 5.74], "O104": [5.28, 2.31, 7.42], "O108": [9.9, 2.67, 9.98], "O109": [10.56, 7.68, 1.79], "Pd110": [7.85, 2.02, 11.09]}}]}